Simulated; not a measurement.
{"material": "P6₃/mmc Mg(0001) on P6/mmm YSi₂(10-11)", "family": "joints between two conductors", "design": {"substrate": "YSi2 P6/mmm", "film": "Mg", "fit": 1}, "method": "One abrupt interface between two stoichiometric slabs in vacuum, at 0 K, with the film strained to the substrate. Indices are on the axes of each space group's standard setting. Each crystal was relaxed beforehand in r²SCAN+rVV10 in VASP. The learned potential PET-MAD ranked its faces and endings, and with D3 chose the arrangement, and but for magnetic metals and some other magnets set the film's thinning and inner displacements and each slab's far face, which DFT holds as they are. r²SCAN+rVV10 in our DFT code (PAW, 480 eV, dipole correction) relaxed up to 6 Å on each side of the interface, and the same atoms of each slab alone, for up to three pairs of endings. The values are those of the pair with the highest work of separation less the cost of its two cuts, which is the potential's less what the bare slabs gain in DFT.", "check_against_measurements": {"summary": "The works were compared with published values for 30 pairs. The 6 pairs of solid elements, whose values rest on estimated surface energies, were 0.27 J/m² off (root mean square), but the 24 of a metal on a carbide, nitride or boride, mostly measured as liquid drops and then raised by 28% (the median by which the solid metals' calculated surface energies exceed their liquids' measured surface tensions), were 1.3 J/m² too high on average, and their differences hardly beat predicting none (1.15 against 1.26 J/m²). The work functions of 41 faces, nearly all of elements, were 0.31 eV off, and 0.11 eV too low on average. Works between other compounds, and the distance, are unchecked. About a fifth of the library was added after this comparison: most of its magnets, ordered alloys and semimetals, every crystal of over 24 atoms, and those with Pr, Nd or a noble gas.", "properties": {"work of separation": {"bar": "missed, with an error in a change of 1.18 J/m², against a bar of 0.45 and 1.44 for predicting no change", "least_change_taken_as_resolved": "1.45 J/m²"}, "contact potential": {"bar": "missed, with an error in a change of 0.41 eV, against a bar of 0.30 and 0.82 for predicting no change", "least_change_taken_as_resolved": "0.45 eV"}}}, "warnings": ["Nothing tests how far the two crystals would react in time, or whether this interface could be grown. Other faces, endings or oxygen contents can give very different values."], "substrate": {"formula": "YSi2", "space_group": "P6/mmm", "lattice_lengths_A": [4.067, 4.067, 3.975], "face": "(10-11)", "cells_in_the_ending": 1, "outer_planes_before_relaxing": "Si, Y at 0.4 Å, Si at 0.9 Å, Si at 2.6 Å", "on_the_relaxed_bare_face": "each element's outermost atom lies at a depth of 0.0 Å for Si and 0.7 Å for Y", "bare_work_function_eV": 4.08}, "film": {"formula": "Mg", "space_group": "P6_3/mmc", "lattice_lengths_A": [3.142, 3.142, 5.236], "face": "(0001)", "cells_in_the_ending": 1, "outer_planes_before_relaxing": "Mg, Mg at 2.6 Å", "note": "The lattice lengths are the unstrained crystal's, and the bare levels the strained film's.", "bare_work_function_eV": 3.77}, "fit": "8 cells of Mg(0001) on 3 of YSi₂(10-11), with [1-540] along [1-10-1], in 64.8 Å² and 85 atoms; the film is strained by −2.4% and −2.9% in the plane and +1.3% along its normal", "values": {"work_of_separation_J_per_m2": 1.33, "shortest_distance_across_A": 2.68, "contact_potential_eV": -0.31}, "standard_errors": {}, "definitions": {"work_of_separation_J_per_m2": "The energy to part the interface into two relaxed slabs, with the film still strained.", "shortest_distance_across_A": "The shortest distance between an atom of the substrate and one of the film.", "contact_potential_eV": "The film's work function less the substrate's, on the bare faces that join."}, "search": ["the learned potential PET-MAD, with D3's dispersion, relaxed 32 placings, and has a work of separation of 1.49 J/m² for this one", "YSi₂ ends, before relaxing and in one cell of its face, in Si, Y at 0.4 Å, Si at 0.9 Å, Si at 2.6 Å", "Mg ends, before relaxing and in one cell of its face, in Mg, Mg at 2.6 Å"], "other_endings": [], "bonding": "shortest distance across 2.68 Å (Mg–Si, the film's atom first); contacts within 1.17 times their covalent radii and 0.7 Å of both atoms' shortest: Mg–Si 12.3 per nm² at 2.68–2.86 Å, Mg–Y 6.2 per nm² at 3.27–3.43 Å", "structure": {"cell_A": [[6.1, 5.311, 0.0], [-6.1, 5.311, 0.0], [0.0, 0.0, 38.4]], "symbols": "Si Y Si Si Y Si Si Y Si Si Y Si Si Y Si Si Y Si Si Y Si Si Y Si Si Y Si Si Y Si Si Y Si Si Y Si Si Y Si Si Y Si Si Y Si Mg Mg Mg Mg Mg Mg Mg Mg Mg Mg Mg Mg Mg Mg Mg Mg Mg Mg Mg Mg Mg Mg Mg Mg Mg Mg Mg Mg Mg Mg Mg Mg Mg Mg Mg Mg Mg Mg Mg Mg", "substrate_atoms": 45, "positions_from_the_learned_potential_A": [[0.0, 8.85, 7.06], [2.03, 6.7, 7.77], [-4.06, 4.45, 7.87], [0.0, 5.81, 9.83], [0.0, 8.9, 10.24], [2.04, 6.63, 10.68], [2.03, 8.22, 12.42], [0.0, 5.95, 12.85], [0.0, 9.0, 13.29], [-0.03, 10.59, 15.02], [2.03, 8.32, 15.49], [0.02, 6.11, 15.91], [0.04, 7.57, 17.79], [-2.0, 5.3, 17.96], [2.03, 8.55, 18.8], [2.03, 3.54, 7.06], [-2.04, 6.7, 7.77], [4.07, 4.45, 7.87], [-4.07, 5.81, 9.83], [2.04, 3.59, 10.24], [-2.03, 6.63, 10.68], [-2.03, 8.22, 12.42], [-4.07, 5.95, 12.85], [2.03, 3.68, 13.29], [2.03, 5.27, 15.03], [-2.02, 8.31, 15.47], [-4.07, 6.04, 15.86], [2.03, 2.23, 17.63], [6.07, 5.3, 17.96], [-2.05, 8.4, 18.62], [-2.03, 3.54, 7.06], [-0.01, 1.39, 7.77], [0.0, 4.45, 7.87], [4.07, 5.81, 9.83], [-2.03, 3.59, 10.24], [0.0, 1.32, 10.68], [-0.0, 2.91, 12.42], [4.07, 5.95, 12.85], [-2.03, 3.68, 13.29], [-2.01, 5.27, 15.02], [-0.01, 3.0, 15.47], [4.05, 6.11, 15.91], [-2.08, 2.25, 17.79], [2.03, 5.28, 17.99], [0.02, 3.09, 18.62], [-1.02, 6.96, 31.34], [0.5, 6.07, 28.7], [-1.02, 6.96, 26.07], [0.48, 6.07, 23.48], [-1.04, 6.97, 20.78], [0.5, 4.31, 31.34], [2.03, 3.41, 28.7], [0.5, 4.31, 26.07], [2.03, 3.4, 23.38], [0.47, 4.39, 20.89], [-4.07, 6.96, 31.34], [-2.55, 6.07, 28.7], [-4.07, 6.96, 26.07], [-2.56, 6.08, 23.45], [-4.07, 7.0, 20.4], [-2.55, 4.31, 31.34], [-1.02, 3.41, 28.7], [-2.55, 4.31, 26.07], [-1.01, 3.4, 23.46], [-2.57, 4.31, 20.98], [-1.02, 1.65, 31.34], [0.5, 0.76, 28.7], [-1.02, 1.65, 26.07], [0.52, 0.77, 23.45], [-1.0, 1.66, 20.78], [0.5, 9.62, 31.34], [2.03, 8.73, 28.7], [0.5, 9.62, 26.07], [2.03, 8.73, 23.53], [0.54, 9.62, 20.98], [2.03, 6.96, 31.34], [3.55, 6.07, 28.7], [2.03, 6.96, 26.07], [3.57, 6.07, 23.48], [2.03, 6.94, 20.98], [3.55, 4.31, 31.34], [-1.02, 8.73, 28.7], [3.55, 4.31, 26.07], [-1.03, 8.72, 23.46], [3.59, 4.39, 20.89]], "relaxed_positions_A": [[0.0, 8.85, 7.06], [2.03, 6.7, 7.77], [-4.06, 4.45, 7.87], [0.0, 5.81, 9.83], [0.0, 8.9, 10.24], [2.04, 6.63, 10.68], [2.03, 8.22, 12.42], [0.0, 5.95, 12.85], [0.0, 9.0, 13.29], [-0.03, 10.54, 15.04], [2.03, 8.26, 15.47], [0.01, 6.05, 15.93], [0.05, 7.51, 17.81], [-2.02, 5.26, 17.95], [2.03, 8.5, 18.82], [2.03, 3.54, 7.06], [-2.04, 6.7, 7.77], [4.07, 4.45, 7.87], [-4.07, 5.81, 9.83], [2.04, 3.59, 10.24], [-2.03, 6.63, 10.68], [-2.03, 8.22, 12.42], [-4.07, 5.95, 12.85], [2.03, 3.68, 13.29], [2.03, 5.23, 15.05], [-2.03, 8.25, 15.46], [-4.07, 5.98, 15.85], [2.03, 2.18, 17.62], [6.08, 5.26, 17.95], [-2.04, 8.33, 18.62], [-2.03, 3.54, 7.06], [-0.01, 1.39, 7.77], [0.0, 4.45, 7.87], [4.07, 5.81, 9.83], [-2.03, 3.59, 10.24], [0.0, 1.32, 10.68], [0.0, 2.91, 12.42], [4.07, 5.95, 12.85], [-2.03, 3.68, 13.29], [-2.0, 5.23, 15.04], [-0.01, 2.94, 15.46], [4.05, 6.05, 15.93], [-2.09, 2.19, 17.81], [2.03, 5.22, 17.99], [0.01, 3.02, 18.62], [-1.02, 6.9, 31.47], [0.51, 6.0, 28.82], [-1.02, 6.9, 26.19], [0.48, 6.04, 23.55], [-1.03, 6.91, 20.78], [0.5, 4.24, 31.47], [2.03, 3.35, 28.82], [0.5, 4.24, 26.19], [2.03, 3.38, 23.49], [0.47, 4.31, 20.92], [-4.07, 6.9, 31.47], [-2.54, 6.0, 28.82], [-4.07, 6.9, 26.19], [-2.56, 6.05, 23.51], [-4.07, 6.94, 20.38], [-2.55, 4.24, 31.47], [-1.02, 3.35, 28.82], [-2.54, 4.24, 26.19], [-1.01, 3.38, 23.55], [-2.57, 4.25, 21.01], [-1.02, 1.59, 31.47], [0.51, 0.69, 28.82], [-1.02, 1.59, 26.19], [0.52, 0.74, 23.5], [-1.01, 1.6, 20.78], [0.5, 9.55, 31.47], [2.03, 8.66, 28.82], [0.5, 9.55, 26.19], [2.03, 8.69, 23.62], [0.53, 9.56, 21.01], [2.03, 6.9, 31.47], [3.56, 6.0, 28.82], [2.03, 6.9, 26.19], [3.58, 6.04, 23.55], [2.03, 6.89, 21.0], [3.55, 4.24, 31.47], [-1.02, 8.66, 28.82], [3.56, 4.24, 26.19], [-1.03, 8.69, 23.55], [3.59, 4.31, 20.92]], "largest_force_eV_per_A": 0.012}, "run_times": ["structure search with the learned potential PET-MAD and D3 (85 atoms): 69 s on 16 vCPUs (Intel Xeon).", "r²SCAN+rVV10 relaxation of a slab in our DFT code, 3 runs (40 to 85 atoms): 60 to 95 s each on 16 vCPUs (AMD EPYC, Intel Xeon).", "r²SCAN+rVV10 single point of a slab in our DFT code, 3 runs (40 to 85 atoms): 26 to 146 s each on 16 vCPUs (Intel Xeon)."]}